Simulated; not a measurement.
{"formula": "Zr3NiRh2", "space_group": "Cmmm", "property": "orbital make-up of the electronic states", "method": {"name": "r²SCAN, with Löwdin's projections of the states", "program": "our DFT code", "known_error": "In our tests on 61 crystals, our DFT code and VASP agreed within 0.05 eV on a centre and 1 point on a share nine times in ten, but another choice of orbitals often changes a share by 10 to 60% of itself, and typically moves a centre by 0.1 eV, or by 0.3 for an early metal's d and 0.7 for a metal's p."}, "notes": ["Our DFT code projects the states on free atoms' orbitals, made orthogonal by Löwdin's method, and our own script averages over energy, so counts and shares are approximate.", "A shell's centre is the mean energy of the middle 80% of its filled states, over all its element's atoms, and its marks are the means around their 10% and 90% points. Its count includes its share of the bonds, so a formally empty shell has one too.", "Energies are from the Fermi level, and states are counted down to −12 eV, or −17 for Zr 4d. A shell may have gaps between its marks, so its centre is a mean and needn't be a level. Weight in a distant band can pull a mark far out, and the centre too.", "Densities of states are of both spins, and are converged to about 5%, except beside narrow peaks and in dips. Those at the Fermi level are averaged over about 0.1 eV, so beside a steep edge they take in its tail.", "The rest of the states lies in shells that aren't named, such as most elements' outer s, or in no orbital, as between the atoms. Most metals' empty p shells aren't projected on, so their neighbours' counts and shares take in part of that weight."], "values": {"filled_shells": {"Zr 4d": {"electrons_per_atom": 3.0, "centre_eV": -2.81, "lower_mark_eV": -4.6, "upper_mark_eV": -0.4}, "Ni 3d": {"electrons_per_atom": 8.8, "centre_eV": -2.13, "lower_mark_eV": -3.2, "upper_mark_eV": -0.8}, "Rh 4d": {"electrons_per_atom": 8.3, "centre_eV": -3.29, "lower_mark_eV": -4.5, "upper_mark_eV": -1.7}}, "states_at_the_fermi_level_per_eV_per_atom": 0.97, "mean_states_per_eV_per_atom_in_ranges_from_the_fermi_level": {"−1.5 to 0 eV": 0.61, "−0.3 to 0 eV": 0.88, "0 to 0.3 eV": 0.97, "0 to 1.5 eV": 1.17}, "shares_at_the_fermi_level_percent": {"Zr 4d": 51, "Rh 4d": 20, "Ni 3d": 15, "the rest": 14}, "states_at_the_fermi_level_per_eV_per_atom_of_its_element": {"Zr 4d": 0.99, "Ni 3d": 0.9, "Rh 4d": 0.57}}, "structure": {"cell": {"a": 4.616, "b": 13.891, "c": 3.223}, "sites": [["Zr", "2a", 0, 0, 0], ["Zr", "4i", 0, 0.3381, 0], ["Ni", "2c", 0.5, 0, 0.5], ["Rh", "4j", 0, 0.1698, 0.5]], "relaxed_in": "r²SCAN", "starting_structure": "a calculated one from the Alexandria database"}, "ground_state": {"method": "r²SCAN", "program": "our DFT code", "energy_above_hull_meV_per_atom": 95, "magnetic_order": "none", "kind_of_order_is_decided_in_this_method": false}, "notes_on_the_results": {"notes": ["Within 1.5 eV of the Fermi level the density of states, per eV and atom and averaged over about 0.1 eV, is highest (1.47) at +1.20 eV. Within 1.5 eV of the Fermi level it is lowest (0.32) at −1.15 eV."]}, "run_times": {"this_property": ["Our DFT code, r²SCAN single point with density of states (6 atoms, 704 k-points, 4,500-point k-mesh for the density of states): 11 s on 16 vCPUs (AMD EPYC)."]}}